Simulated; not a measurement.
{"formula": "YAgAu3", "space_group": "P2_1/m", "property": "Bader charges", "method": {"name": "r²SCAN, with Bader's analysis of the density", "program": "our DFT code", "known_error": "In our tests on over 100 crystals, our DFT code's and VASP's mean charges of an element differed by 0.01 e in the median, and by about 0.3 e at most, in perchlorates, where our DFT code's match a calculation with all the electrons."}, "notes": ["Sites are numbered by element in the order of the structure's list, and are given only where an element's atoms differ by 0.05 e or more.", "A Bader charge is not an oxidation state: in a salt it's usually smaller, and in an alloy it also counts how the atoms share the space.", "Our own script averages the atoms' charges, and gives any maximum of the density on a bond between two like atoms of a non-metal or metalloid to those atoms.", "Electrons between the atoms, as in an electride, count as an atom's unless the density has a maximum there.", "The values leave out spin–orbit coupling."], "values": {"mean_charges_e": {"Y": 1.82, "Ag": -0.03, "Au": -0.6}, "charges_of_unlike_sites_e": {"Au1": -0.42, "Au2": -0.82, "Au3": -0.55}, "mean_basin_volumes_Å3": {"Y": 13.9, "Ag": 17.9, "Au": 21.7}}, "structure": {"cell": {"a": 5.181, "b": 5.023, "c": 7.855, "beta": 108.43}, "sites": [["Y", "2e", 0.0768, 0.25, 0.3015], ["Ag", "2e", 0.302, 0.25, 0.7171], ["Au", "2e", 0.4769, 0.25, 0.099], ["Au", "2e", 0.6802, 0.25, 0.501], ["Au", "2e", 0.8822, 0.25, 0.8986]], "relaxed_in": "r²SCAN", "starting_structure": "a calculated one from the Alexandria database"}, "ground_state": {"method": "r²SCAN", "program": "our DFT code", "energy_above_hull_meV_per_atom": 55, "magnetic_order": "none"}, "run_times": {"this_property": ["Our DFT code, r²SCAN single point with Bader charges (10 atoms, 490 k-points): 20 s on 16 vCPUs (AMD EPYC)."]}}